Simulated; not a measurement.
{"formula": "Li3Ti2V2O8", "space_group": "C2/m", "property": "effective masses", "method": {"name": "r²SCAN+U without spin–orbit coupling or phonons, as the bare bands' conductivity masses, averaged over each edge's carriers at 300 K", "program": "The DFT code and BoltzTraP2 26.3.1"}, "notes": ["A carrier's mass is the harmonic mean over directions.", "The distance to the next band is the least at one k-point, among the states within 0.1 eV of the edge.", "The moments are held in their order, which a real crystal may have lost at 300 K. Another order, even of nearly the same energy, can halve or double a heavy mass.", "Values are capped at 50 mₑ. A heavier mass is only rough, and the interpolation's noise can make it far too light.", "These masses can depend strongly on the U, and with the same U two codes differed by a quarter in one of our tests. Real carriers in such a crystal may hop as small polarons, which are left out.", "The remaining notes are on the crystal's structure and ground state.", "In our tests on oxides, the gap in r²SCAN with a U missed measured ones by 0.5 eV on average, and was about as often too wide as too narrow.", "r²SCAN+U can choose the wrong magnetic order, or give one to a crystal that really has none."], "caution": "Some of these results are doubtful; see the notes after them.", "values": {"electron_mass_mₑ": 1.7, "electron_masses_by_direction_mₑ": {"along b": 0.91, "at 12° from the normal to the ab plane": 2.0, "at 12° from a": 4.8}, "electron_density_of_states_mass_mₑ": 1.9, "effective_density_of_conduction_states_at_300_K_per_cm3": 6.6e+19, "distance_to_the_next_conduction_band_of_its_spin_eV": 0.07, "hole_mass_mₑ": 3.3, "hole_masses_by_direction_mₑ": {"along c": 1.5, "along b": 4.0, "normal to the bc plane": "over 50"}, "hole_density_of_states_mass_mₑ": 5.2, "effective_density_of_valence_states_at_300_K_per_cm3": 3e+20, "distance_to_the_next_valence_band_of_its_spin_eV": 0.21}, "structure": {"cell": {"a": 10.205, "b": 5.916, "c": 5.952, "beta": 125.9}, "sites": [["Li", "2a", 0, 0, 0], ["Li", "4f", 0.25, 0.25, 0.5], ["Ti", "4e", 0.25, 0.25, 0], ["V", "2b", 0, 0.5, 0], ["V", "2d", 0, 0.5, 0.5], ["O", "4i", 0.2495, 0, 0.2283], ["O", "4i", 0.2533, 0, 0.7797], ["O", "8j", 0.0116, 0.2676, 0.7747]], "relaxed_in": "r²SCAN+U (U = 1.4 eV on Ti and 1 eV on V)", "starting_structure": "a calculated one from the Materials Project"}, "ground_state": {"method": "r²SCAN+U", "program": "dft", "energy_above_hull_meV_per_atom": 62, "magnetic_order": "antiferromagnetic"}, "notes_on_the_results": {"notes": ["Holes: 1.53 mₑ along c, 3.96 along b and 1100 normal to the bc plane, with a harmonic mean of 3.31. Their density-of-states mass, with all bands and valleys, is 5.19 mₑ. At the edge's own wavevector, the next band of its spin lies 0.28 eV lower. Among the states within 0.1 eV of the edge, that vertical distance falls to about 0.21 eV.", "The gap of these bands, 0.29 eV, is well under HSE06's, 0.97, but HSE06 can overstate the gaps of such compounds, so either may be the nearer.", "The real crystal may be a metal, without these band edges.", "The magnetic cell is twice as large as the crystal's primitive cell. That folds the bands, so the next band can be the same one, brought from another wavevector."], "on_the_method": {"known_error": "We have no test on magnets or on bands as narrow as its holes', whose masses depend strongly on the functional and the U, and whose real carriers often hop as small polarons."}}, "run_times": {"this_property": ["r²SCAN+U single point with band energies, 6 runs (30 atoms, 150 k-points, spin-polarised): from 35 s (bands at 1 k-point) to 3.1 min (bands at 253 k-points) on 16 vCPUs, summing to 8.3 min.", "BoltzTraP2, band interpolation and Boltzmann transport (30 atoms, 12 bands, 568 irreducible k-points): 5 s on 4 vCPUs (AMD EPYC).", "Together these used 2.2 vCPU-hours."]}}